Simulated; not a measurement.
{"material": "ScGa₂ on 4H-SiC(0001)", "family": "contacts to silicon carbide", "design": {"semiconductor": "4H-SiC", "face": "(0001)", "contact": "ScGa2"}, "name": "ScGa₂ on 4H-SiC(0001)", "semiconductor": "4H-SiC", "semiconductor_face": "(0001)", "contact": "ScGa2", "contact_structure": "relaxed from COD 1523235", "contact_space_group": "Imma", "spin": "none, so any magnetic order is left out", "terminating_element": null, "segregated_element": null, "method": "Periodic cells of alternating semiconductor and contact, each with two interfaces and its own orientation of the contact, which takes the strain. The learned potential PET-MAD chose each cell's endings and arrangement. Our DFT code then relaxed all but the semiconductor's middle in r²SCAN (PAW, 480 eV). A barrier joins r²SCAN's Fermi level to the bulk's HSE06 band edges through the electrostatic potential in that middle, with spin–orbit coupling in the valence edge. It is the named face's, and the interface energy is the mean of that face's and the opposite one's. The interface energy is against the bulk semiconductor and the strained contact, whose strain energy is the learned potential's, at the chemical potentials given, which are in the middle of any range that is left free, and against the pure element for any added atoms. That with no reservoir has each cell at the potentials that favour it least, of those that the two crystals allow. A relaxation has settled once its forces are under 0.12 eV/Å and the next step promises under 0.03 eV, or once they are under 0.35 eV/Å and two steps have gained under 0.03 eV.", "check_against_measurements": {"summary": "This method failed its comparison with measurements on such contacts. Against 8 published barriers of cleanly laid or reacted contacts on bare 6H-SiC, it was 0.39 eV off (root mean square), and 0.18 eV too high on average. Seven more, on oxygen-covered 3C-SiC, were 0.71 eV too low. Over all 15, the difference between two contacts was 0.51 eV off, which is worse than the 0.41 eV of predicting none, and had the right sign in only 12 of 23 pairs that differ by 0.2 eV or more. Most compounds, and interface energies, are unchecked. The calculated gaps are 0.11 to 0.14 eV under the measured ones in Hara's thesis (Kyoto University). So these values are this method's, and aren't known to be a real contact's.", "properties": {}}, "notes": ["on this polar face the barrier is rough, as the potential's slope in the semiconductor's middle is followed in a straight line to the face", "every interface is clean and at 0 K; the search lets the outer 3 to 4 Å of each crystal mix, which for a reactive metal can take up most or all of the contact, as that may be only 11 Å thick", "the search is short and can miss the lowest arrangement, and the barriers have no image lowering or band bending", "the k-mesh is shifted to leave out the zone's centre, so states at a band's very edge aren't sampled; a negative barrier means that the Fermi level lies in the band, and its size is rough", "VASP supplied the band edges' small steps from the k-mesh to the true extrema, and the spin–orbit shift", "the search could add or remove outer atoms, so the element that meets the contact needn't be the one that usually ends this face"], "electron_barrier_eV": 1.34, "hole_barrier_eV": 1.8, "hse06_band_gap_eV": 3.14, "interface_energy_J_per_m2": 1.53, "interface_energy_with_no_reservoir_J_per_m2": 2.02, "values_are": "means over the cells", "cells_without_a_result": 0, "barrier_standard_error_eV": 0.14, "barrier_standard_error_is": "from the 0.27 eV by which such a contact's cells usually scatter", "chemical_potentials_against_the_elements_eV": {"Si": -0.36, "C": -0.36, "Sc": -0.96, "Ga": -0.48}, "cells": [{"contact_face": "(011)", "contact_strains_percent": [1.8, -4.1], "area_angstrom2": 41.0, "formula": "C45Ga18Sc11Si45", "electron_barrier_eV": 1.43, "hole_barrier_eV": 1.7, "interface_energy_J_per_m2": 1.52, "rough_electron_barrier_at_the_opposite_face_eV": 1.2, "k_mesh": [6, 4, 1], "largest_force_eV_per_angstrom": 0.085, "relaxation_settled": true, "thickest_mixed_layer_angstrom": 0.0, "contact_atoms": 29, "contact_atoms_over_3.6_angstrom_from_the_semiconductors": 18, "structure_from_the_learned_potential": {"lattice_angstrom": [[0.0, 5.327, 0.0], [-7.689, -2.664, 0.0], [0.583, 0.526, 35.67]], "species": ["Ga", "Sc", "Ga", "Sc", "Ga", "Ga", "Ga", "Ga", "Ga", "Sc", "Sc", "Sc", "C", "C", "C", "C", "C", "Si", "Si", "Si", "Si", "Si", "C", "C", "C", "C", "C", "Si", "Si", "Si", "Si", "Si", "C", "C", "C", "C", "C", "Si", "Si", "Si", "Si", "Si", "C", "C", "C", "C", "C", "Si", "Si", "Si", "Si", "Si", "C", "C", "C", "C", "C", "Si", "Si", "Si", "Si", "Si", "C", "C", "C", "C", "C", "Si", "Si", "Si", "Si", "Si", "C", "C", "C", "C", "C", "Si", "Si", "Si", "Si", "Si", "C", "C", "C", "C", "C", "Si", "Si", "Si", "Si", "Si", "C", "C", "C", "C", "C", "Si", "Si", "Si", "Si", "Si", "Ga", "Ga", "Sc", "Sc", "Ga", "Ga", "Ga", "Sc", "Sc", "Ga", "Ga", "Ga", "Ga", "Ga", "Ga", "Sc", "Sc"], "cartesian_positions_angstrom": [[-5.612, 0.904, -15.624], [-4.554, 3.587, -15.589], [-1.731, 2.299, -15.478], [-0.718, 4.942, -15.52], [-3.338, 0.668, -14.562], [-7.166, -0.565, -14.304], [-6.382, 2.45, -13.676], [-2.401, 3.808, -13.477], [-4.241, 2.341, -12.479], [-4.838, -0.355, -12.34], [-1.658, 0.887, -12.079], [-0.029, 3.575, -11.868], [-3.111, 0.03, -10.436], [-6.145, 0.008, -10.429], [-0.065, 5.285, -10.424], [-1.495, 2.597, -10.416], [-4.59, 2.726, -10.404], [-6.128, 1.809, -9.804], [-3.08, 1.797, -9.773], [-1.618, 4.395, -9.77], [-7.652, -0.954, -9.753], [-4.605, -0.854, -9.727], [-6.151, 1.783, -7.898], [-1.552, 4.427, -7.878], [-3.074, 1.778, -7.874], [-7.682, -0.901, -7.868], [-4.615, -0.884, -7.853], [-7.688, 0.885, -7.26], [-1.54, 0.881, -7.247], [-4.615, 0.897, -7.242], [-6.151, -1.781, -7.232], [-3.078, 3.545, -7.228], [-1.538, 0.885, -5.354], [-6.15, -1.778, -5.346], [-7.688, 0.888, -5.361], [-3.076, 3.551, -5.342], [-4.615, 0.89, -5.35], [-7.69, -0.888, -4.727], [-4.614, -0.887, -4.722], [-6.153, 1.774, -4.723], [-1.536, 4.438, -4.726], [-3.076, 1.774, -4.723], [-7.69, -0.888, -2.836], [-4.614, -0.888, -2.836], [-6.152, 1.776, -2.836], [-1.538, 4.44, -2.836], [-3.076, 1.776, -2.836], [-6.152, 0.0, -2.205], [-3.076, 0.0, -2.205], [-4.614, 2.664, -2.205], [0.0, 0.0, -2.205], [-1.538, 2.664, -2.205], [-6.152, 0.0, -0.312], [-3.076, 0.0, -0.312], [-4.614, 2.664, -0.312], [0.0, 0.0, -0.312], [-1.538, 2.664, -0.312], [-7.69, -0.888, 0.312], [-4.614, -0.888, 0.312], [-6.152, 1.776, 0.312], [-1.538, 4.44, 0.312], [-3.076, 1.776, 0.312], [-7.69, -0.888, 2.199], [-4.614, -0.888, 2.199], [-6.152, 1.776, 2.199], [-1.538, 4.44, 2.199], [-3.076, 1.776, 2.199], [-1.538, 0.888, 2.83], [-6.152, -1.776, 2.83], [-7.69, 0.888, 2.83], [-3.076, 3.552, 2.83], [-4.614, 0.888, 2.83], [-1.537, 0.89, 4.733], [-6.154, -1.775, 4.73], [-7.686, 0.89, 4.727], [-3.077, 3.553, 4.727], [-4.61, 0.888, 4.73], [-7.69, -0.882, 5.351], [-4.618, -0.89, 5.348], [-6.145, 1.775, 5.348], [-1.538, 4.436, 5.344], [-3.074, 1.781, 5.352], [-1.541, 4.434, 7.238], [-6.141, 1.776, 7.242], [-7.69, -0.876, 7.252], [-4.622, -0.891, 7.243], [-3.073, 1.785, 7.253], [-7.684, 2.663, 7.833], [-3.086, 0.001, 7.843], [-1.538, 2.665, 7.886], [-6.145, 0.008, 7.884], [-4.612, 2.666, 7.891], [-7.684, 2.662, 9.7], [-3.086, -0.003, 9.715], [-6.139, 0.013, 9.808], [-1.532, 2.665, 9.859], [-4.609, 2.66, 9.81], [-1.532, 4.486, 10.335], [-7.656, -0.92, 10.376], [-3.076, 1.735, 10.448], [-4.589, -0.884, 10.445], [-6.18, 1.817, 10.452], [-2.079, 0.234, 12.498], [-6.981, -1.828, 12.636], [-1.47, 2.849, 12.833], [-4.925, 1.529, 13.061], [-4.248, -1.088, 13.001], [-7.368, 1.647, 14.67], [-3.456, 2.865, 15.084], [-2.47, 0.181, 15.134], [-6.157, -1.107, 15.134], [-5.155, 1.336, 16.047], [-1.123, 2.701, 15.999], [-4.14, -0.806, 17.172], [-0.301, 0.474, 17.015], [-5.727, 2.865, 18.076], [-1.826, 4.205, 18.117], [-6.774, 0.192, 18.194], [-2.869, 1.562, 18.158]]}, "structure_relaxed_in_r2scan": {"lattice_angstrom": [[0.0, 5.327, 0.0], [-7.689, -2.664, 0.0], [0.557, 0.455, 35.754]], "species": ["Ga", "Sc", "Ga", "Sc", "Ga", "Ga", "Ga", "Ga", "Ga", "Sc", "Sc", "Sc", "C", "C", "C", "C", "C", "Si", "Si", "Si", "Si", "Si", "C", "C", "C", "C", "C", "Si", "Si", "Si", "Si", "Si", "C", "C", "C", "C", "C", "Si", "Si", "Si", "Si", "Si", "C", "C", "C", "C", "C", "Si", "Si", "Si", "Si", "Si", "C", "C", "C", "C", "C", "Si", "Si", "Si", "Si", "Si", "C", "C", "C", "C", "C", "Si", "Si", "Si", "Si", "Si", "C", "C", "C", "C", "C", "Si", "Si", "Si", "Si", "Si", "C", "C", "C", "C", "C", "Si", "Si", "Si", "Si", "Si", "C", "C", "C", "C", "C", "Si", "Si", "Si", "Si", "Si", "Ga", "Ga", "Sc", "Sc", "Ga", "Ga", "Ga", "Sc", "Sc", "Ga", "Ga", "Ga", "Ga", "Ga", "Ga", "Sc", "Sc"], "cartesian_positions_angstrom": [[-5.642, 0.893, -15.646], [-4.58, 3.57, -15.594], [-1.757, 2.281, -15.505], [-0.715, 4.929, -15.552], [-3.362, 0.62, -14.606], [-7.199, -0.577, -14.309], [-6.415, 2.452, -13.678], [-2.391, 3.771, -13.513], [-4.255, 2.293, -12.519], [-4.825, -0.42, -12.35], [-1.655, 0.891, -12.104], [-0.02, 3.576, -11.845], [-3.102, 0.03, -10.429], [-6.146, 0.013, -10.426], [-0.061, 5.3, -10.429], [-1.495, 2.61, -10.408], [-4.589, 2.729, -10.412], [-6.121, 1.815, -9.802], [-3.084, 1.799, -9.778], [-1.608, 4.41, -9.76], [-7.66, -0.939, -9.749], [-4.6, -0.856, -9.727], [-6.15, 1.786, -7.894], [-1.549, 4.43, -7.872], [-3.073, 1.783, -7.875], [-7.678, -0.898, -7.865], [-4.612, -0.88, -7.853], [-7.686, 0.887, -7.256], [-1.539, 0.886, -7.246], [-4.612, 0.899, -7.243], [-6.148, -1.777, -7.232], [-3.077, 3.549, -7.228], [-1.539, 0.887, -5.351], [-6.149, -1.777, -5.343], [-7.687, 0.888, -5.357], [-3.076, 3.552, -5.341], [-4.615, 0.892, -5.35], [-7.689, -0.888, -4.725], [-4.613, -0.885, -4.721], [-6.152, 1.776, -4.721], [-1.536, 4.439, -4.724], [-3.076, 1.776, -4.721], [-7.69, -0.888, -2.836], [-4.614, -0.888, -2.836], [-6.152, 1.776, -2.836], [-1.538, 4.44, -2.836], [-3.076, 1.776, -2.836], [-6.152, 0.0, -2.205], [-3.076, 0.0, -2.205], [-4.614, 2.664, -2.205], [0.0, 0.0, -2.205], [-1.538, 2.664, -2.205], [-6.152, 0.0, -0.312], [-3.076, 0.0, -0.312], [-4.614, 2.664, -0.312], [0.0, 0.0, -0.312], [-1.538, 2.664, -0.312], [-7.69, -0.888, 0.312], [-4.614, -0.888, 0.312], [-6.152, 1.776, 0.312], [-1.538, 4.44, 0.312], [-3.076, 1.776, 0.312], [-7.69, -0.888, 2.199], [-4.614, -0.888, 2.199], [-6.152, 1.776, 2.199], [-1.538, 4.44, 2.199], [-3.076, 1.776, 2.199], [-1.538, 0.888, 2.83], [-6.152, -1.776, 2.83], [-7.69, 0.888, 2.83], [-3.076, 3.552, 2.83], [-4.614, 0.888, 2.83], [-1.536, 0.897, 4.73], [-6.152, -1.762, 4.725], [-7.687, 0.9, 4.723], [-3.075, 3.563, 4.722], [-4.608, 0.901, 4.723], [-7.69, -0.87, 5.352], [-4.613, -0.873, 5.345], [-6.146, 1.789, 5.344], [-1.538, 4.445, 5.349], [-3.07, 1.792, 5.352], [-1.538, 4.453, 7.242], [-6.141, 1.801, 7.225], [-7.687, -0.859, 7.25], [-4.612, -0.861, 7.229], [-3.067, 1.804, 7.246], [-7.681, 2.681, 7.844], [-3.077, 0.029, 7.861], [-1.536, 2.685, 7.899], [-6.139, 0.035, 7.869], [-4.608, 2.695, 7.871], [-7.682, 2.69, 9.71], [-3.074, 0.048, 9.737], [-6.127, 0.054, 9.775], [-1.53, 2.695, 9.876], [-4.605, 2.718, 9.757], [-1.531, 4.524, 10.367], [-7.632, -0.884, 10.375], [-3.118, 1.794, 10.494], [-4.58, -0.841, 10.419], [-6.15, 1.852, 10.435], [-1.871, 0.027, 12.646], [-6.896, -1.8, 12.593], [-1.518, 2.671, 12.792], [-4.971, 1.407, 13.047], [-4.183, -1.182, 12.959], [-7.435, 1.505, 14.654], [-3.467, 2.729, 15.105], [-2.502, 0.057, 15.184], [-6.17, -1.208, 15.132], [-5.197, 1.244, 16.073], [-1.159, 2.592, 16.075], [-4.161, -0.928, 17.203], [-0.331, 0.366, 17.048], [-5.775, 2.786, 18.103], [-1.861, 4.14, 18.199], [-6.833, 0.122, 18.209], [-2.937, 1.496, 18.167]]}}, {"contact_face": "(101)", "contact_strains_percent": [2.3, -4.2], "area_angstrom2": 57.4, "formula": "C63Ga24Sc17Si62", "electron_barrier_eV": 1.34, "hole_barrier_eV": 1.8, "interface_energy_J_per_m2": 1.51, "rough_electron_barrier_at_the_opposite_face_eV": 1.23, "k_mesh": [6, 4, 1], "largest_force_eV_per_angstrom": 0.091, "relaxation_settled": true, "thickest_mixed_layer_angstrom": 0.0, "contact_atoms": 41, "contact_atoms_over_3.6_angstrom_from_the_semiconductors": 26, "structure_from_the_learned_potential": {"lattice_angstrom": [[0.0, 5.327, 0.0], [-10.765, -2.664, 0.0], [3.919, -0.222, 35.599]], "species": ["Ga", "Ga", "Ga", "Ga", "Ga", "Ga", "Ga", "Ga", "Sc", "Sc", "Sc", "Sc", "Sc", "C", "C", "C", "C", "C", "C", "C", "Si", "Si", "Si", "Si", "Si", "Si", "Si", "C", "C", "C", "C", "C", "C", "C", "Si", "Si", "Si", "Si", "Si", "Si", "Si", "C", "C", "C", "C", "C", "C", "C", "Si", "Si", "Si", "Si", "Si", "Si", "Si", "C", "C", "C", "C", "C", "C", "C", "Si", "Si", "Si", "Si", "Si", "Si", "Si", "C", "C", "C", "C", "C", "C", "C", "Si", "Si", "Si", "Si", "Si", "Si", "Si", "C", "C", "C", "C", "C", "C", "C", "Si", "Si", "Si", "Si", "Si", "Si", "Si", "C", "C", "C", "C", "C", "C", "C", "Si", "Si", "Si", "Si", "Si", "Si", "Si", "C", "C", "C", "C", "C", "C", "C", "Si", "Si", "Si", "Si", "Si", "Si", "Si", "C", "C", "C", "C", "C", "C", "C", "Si", "Si", "Si", "Si", "Si", "Si", "Sc", "Sc", "Sc", "Sc", "Ga", "Ga", "Ga", "Ga", "Ga", "Ga", "Ga", "Ga", "Sc", "Sc", "Sc", "Sc", "Ga", "Ga", "Ga", "Ga", "Ga", "Ga", "Ga", "Ga", "Sc", "Sc", "Sc", "Sc"], "cartesian_positions_angstrom": [[-8.548, 2.893, -15.006], [-1.086, 2.848, -15.083], [-6.461, -0.548, -14.967], [-3.337, 1.59, -14.44], [-1.606, -0.391, -14.048], [-10.342, -1.29, -13.782], [-5.332, 3.088, -13.668], [-7.41, 1.314, -13.5], [-10.178, 1.165, -12.304], [-7.774, -1.244, -12.265], [-4.941, 0.78, -12.175], [-3.096, 3.483, -12.019], [-1.474, 0.912, -11.831], [-3.1, -0.052, -10.47], [-9.194, 0.058, -10.44], [-6.182, 0.006, -10.439], [-4.587, 2.597, -10.432], [-1.536, 2.637, -10.432], [-0.009, 5.3, -10.418], [-7.712, 2.774, -10.382], [-6.201, 1.819, -9.832], [-4.679, -0.942, -9.804], [-10.683, -0.876, -9.787], [-9.184, 1.832, -9.77], [-1.516, 4.384, -9.74], [-3.117, 1.72, -9.726], [-7.692, -0.816, -9.692], [-6.154, 1.778, -7.901], [-4.616, -0.903, -7.901], [-10.762, -0.89, -7.892], [-9.229, 1.785, -7.868], [-1.547, 4.427, -7.869], [-3.069, 1.753, -7.861], [-7.692, -0.866, -7.826], [-4.629, 0.876, -7.257], [-6.152, 3.545, -7.243], [-10.757, 0.884, -7.244], [-1.527, 0.879, -7.243], [-3.086, 3.541, -7.245], [-9.227, -1.772, -7.23], [-7.687, 0.909, -7.229], [-1.534, 0.885, -5.354], [-9.229, -1.774, -5.343], [-10.765, 0.886, -5.353], [-6.149, 3.55, -5.35], [-7.688, 0.896, -5.341], [-3.078, 3.548, -5.356], [-4.616, 0.883, -5.36], [-10.765, -0.888, -4.721], [-7.688, -0.885, -4.724], [-9.228, 1.777, -4.721], [-4.615, -0.89, -4.725], [-6.15, 1.776, -4.722], [-1.538, 4.436, -4.725], [-3.077, 1.771, -4.728], [-10.765, -0.888, -2.836], [-7.69, -0.888, -2.836], [-9.227, 1.776, -2.836], [-4.614, -0.888, -2.836], [-6.152, 1.776, -2.836], [-1.538, 4.44, -2.836], [-3.076, 1.776, -2.836], [-9.227, 0.0, -2.205], [-6.152, 0.0, -2.205], [-7.69, 2.664, -2.205], [-3.076, 0.0, -2.205], [-4.614, 2.664, -2.205], [0.0, 0.0, -2.205], [-1.538, 2.664, -2.205], [-9.227, 0.0, -0.312], [-6.152, 0.0, -0.312], [-7.69, 2.664, -0.312], [-3.076, 0.0, -0.312], [-4.614, 2.664, -0.312], [0.0, 0.0, -0.312], [-1.538, 2.664, -0.312], [-10.765, -0.888, 0.312], [-7.69, -0.888, 0.312], [-9.227, 1.776, 0.312], [-4.614, -0.888, 0.312], [-6.152, 1.776, 0.312], [-1.538, 4.44, 0.312], [-3.076, 1.776, 0.312], [-10.765, -0.888, 2.199], [-7.69, -0.888, 2.199], [-9.227, 1.776, 2.199], [-4.614, -0.888, 2.199], [-6.152, 1.776, 2.199], [-1.538, 4.44, 2.199], [-3.076, 1.776, 2.199], [-1.538, 0.888, 2.83], [-9.227, -1.776, 2.83], [-10.765, 0.888, 2.83], [-6.152, 3.552, 2.83], [-7.69, 0.888, 2.83], [-3.076, 3.552, 2.83], [-4.614, 0.888, 2.83], [-1.531, 0.886, 4.73], [-9.226, -1.777, 4.738], [-10.761, 0.887, 4.735], [-6.155, 3.558, 4.725], [-7.692, 0.887, 4.727], [-3.075, 3.552, 4.722], [-4.615, 0.894, 4.717], [-10.762, -0.887, 5.358], [-7.69, -0.885, 5.36], [-9.222, 1.773, 5.359], [-4.613, -0.878, 5.334], [-6.156, 1.78, 5.339], [-1.54, 4.435, 5.349], [-3.072, 1.772, 5.34], [-4.612, -0.871, 7.208], [-6.158, 1.782, 7.221], [-3.073, 1.766, 7.226], [-1.543, 4.428, 7.246], [-7.689, -0.88, 7.268], [-9.218, 1.775, 7.269], [-10.762, -0.887, 7.268], [-4.616, 2.685, 7.814], [-0.006, 5.316, 7.86], [-1.552, 2.652, 7.868], [-7.676, 2.674, 7.88], [-6.13, 0.007, 7.884], [-9.227, 0.006, 7.91], [-3.085, -0.014, 7.89], [-4.624, 2.636, 9.635], [-6.182, 0.046, 9.744], [-10.76, 2.65, 9.753], [-3.005, -0.004, 9.767], [-1.57, 2.647, 9.818], [-7.674, 2.715, 9.836], [-9.258, 0.033, 9.867], [-3.186, 1.748, 10.25], [-6.087, 1.776, 10.273], [-0.038, 1.73, 10.383], [-7.645, -0.803, 10.397], [-1.532, 4.432, 10.395], [-9.228, 1.866, 10.424], [-4.591, -0.95, 10.949], [-9.418, 0.112, 12.386], [-7.41, 2.756, 12.492], [-1.78, 1.643, 12.539], [-4.67, 1.804, 12.754], [-10.079, -2.412, 12.988], [-1.505, 4.286, 13.056], [-6.788, 0.104, 12.999], [-5.437, 3.779, 14.306], [-3.443, 0.189, 14.352], [-0.216, 2.615, 14.647], [-8.698, 1.478, 14.652], [-2.981, 2.897, 15.458], [-8.339, -1.199, 15.371], [-0.899, 0.176, 15.94], [-6.224, 1.479, 15.952], [-0.464, 2.869, 17.098], [-5.851, -1.166, 16.85], [-9.16, 1.886, 17.079], [-3.687, 0.491, 16.881], [-4.478, 2.542, 18.116], [-9.903, -1.419, 18.482], [-2.332, 4.212, 18.151], [-7.678, 0.118, 18.038], [-1.949, 1.58, 19.242], [-7.257, 2.77, 19.075], [-10.537, 1.387, 19.703], [-5.102, 0.013, 19.552]]}, "structure_relaxed_in_r2scan": {"lattice_angstrom": [[0.0, 5.327, 0.0], [-10.765, -2.664, 0.0], [3.905, -0.252, 35.586]], "species": ["Ga", "Ga", "Ga", "Ga", "Ga", "Ga", "Ga", "Ga", "Sc", "Sc", "Sc", "Sc", "Sc", "C", "C", "C", "C", "C", "C", "C", "Si", "Si", "Si", "Si", "Si", "Si", "Si", "C", "C", "C", "C", "C", "C", "C", "Si", "Si", "Si", "Si", "Si", "Si", "Si", "C", "C", "C", "C", "C", "C", "C", "Si", "Si", "Si", "Si", "Si", "Si", "Si", "C", "C", "C", "C", "C", "C", "C", "Si", "Si", "Si", "Si", "Si", "Si", "Si", "C", "C", "C", "C", "C", "C", "C", "Si", "Si", "Si", "Si", "Si", "Si", "Si", "C", "C", "C", "C", "C", "C", "C", "Si", "Si", "Si", "Si", "Si", "Si", "Si", "C", "C", "C", "C", "C", "C", "C", "Si", "Si", "Si", "Si", "Si", "Si", "Si", "C", "C", "C", "C", "C", "C", "C", "Si", "Si", "Si", "Si", "Si", "Si", "Si", "C", "C", "C", "C", "C", "C", "C", "Si", "Si", "Si", "Si", "Si", "Si", "Sc", "Sc", "Sc", "Sc", "Ga", "Ga", "Ga", "Ga", "Ga", "Ga", "Ga", "Ga", "Sc", "Sc", "Sc", "Sc", "Ga", "Ga", "Ga", "Ga", "Ga", "Ga", "Ga", "Ga", "Sc", "Sc", "Sc", "Sc"], "cartesian_positions_angstrom": [[-8.487, 2.933, -15.017], [-1.028, 2.836, -15.035], [-6.422, -0.57, -14.982], [-3.321, 1.586, -14.461], [-1.538, -0.362, -14.071], [-10.261, -1.297, -13.746], [-5.3, 3.085, -13.682], [-7.347, 1.318, -13.568], [-10.056, 1.261, -12.346], [-7.713, -1.191, -12.277], [-4.928, 0.83, -12.153], [-3.089, 3.485, -12.025], [-1.451, 0.929, -11.821], [-3.102, -0.047, -10.486], [-9.196, 0.056, -10.44], [-6.188, -0.004, -10.435], [-4.598, 2.604, -10.425], [-1.547, 2.639, -10.43], [-0.012, 5.306, -10.408], [-7.724, 2.763, -10.381], [-6.218, 1.811, -9.823], [-4.686, -0.94, -9.802], [-10.681, -0.868, -9.787], [-9.189, 1.826, -9.758], [-1.516, 4.389, -9.752], [-3.124, 1.724, -9.738], [-7.702, -0.828, -9.694], [-6.162, 1.777, -7.896], [-4.62, -0.903, -7.899], [-10.764, -0.889, -7.889], [-9.235, 1.783, -7.86], [-1.553, 4.427, -7.876], [-3.075, 1.751, -7.868], [-7.696, -0.867, -7.828], [-4.634, 0.876, -7.259], [-6.158, 3.545, -7.246], [-10.764, 0.885, -7.244], [-1.533, 0.88, -7.248], [-3.088, 3.539, -7.249], [-9.231, -1.773, -7.23], [-7.693, 0.905, -7.227], [-1.537, 0.883, -5.354], [-9.232, -1.773, -5.341], [-10.769, 0.886, -5.35], [-6.153, 3.55, -5.35], [-7.69, 0.896, -5.338], [-3.081, 3.546, -5.354], [-4.619, 0.881, -5.358], [-10.768, -0.889, -4.721], [-7.69, -0.885, -4.723], [-9.23, 1.778, -4.72], [-4.618, -0.892, -4.725], [-6.152, 1.777, -4.722], [-1.541, 4.436, -4.726], [-3.08, 1.77, -4.729], [-10.765, -0.888, -2.836], [-7.69, -0.888, -2.836], [-9.227, 1.776, -2.836], [-4.614, -0.888, -2.836], [-6.152, 1.776, -2.836], [-1.538, 4.44, -2.836], [-3.076, 1.776, -2.836], [-9.227, 0.0, -2.205], [-6.152, 0.0, -2.205], [-7.69, 2.664, -2.205], [-3.076, 0.0, -2.205], [-4.614, 2.664, -2.205], [0.0, 0.0, -2.205], [-1.538, 2.664, -2.205], [-9.227, 0.0, -0.312], [-6.152, 0.0, -0.312], [-7.69, 2.664, -0.312], [-3.076, 0.0, -0.312], [-4.614, 2.664, -0.312], [0.0, 0.0, -0.312], [-1.538, 2.664, -0.312], [-10.765, -0.888, 0.312], [-7.69, -0.888, 0.312], [-9.227, 1.776, 0.312], [-4.614, -0.888, 0.312], [-6.152, 1.776, 0.312], [-1.538, 4.44, 0.312], [-3.076, 1.776, 0.312], [-10.765, -0.888, 2.199], [-7.69, -0.888, 2.199], [-9.227, 1.776, 2.199], [-4.614, -0.888, 2.199], [-6.152, 1.776, 2.199], [-1.538, 4.44, 2.199], [-3.076, 1.776, 2.199], [-1.538, 0.888, 2.83], [-9.227, -1.776, 2.83], [-10.765, 0.888, 2.83], [-6.152, 3.552, 2.83], [-7.69, 0.888, 2.83], [-3.076, 3.552, 2.83], [-4.614, 0.888, 2.83], [-1.535, 0.886, 4.728], [-9.229, -1.776, 4.733], [-10.764, 0.888, 4.733], [-6.157, 3.559, 4.724], [-7.694, 0.888, 4.724], [-3.077, 3.552, 4.722], [-4.617, 0.896, 4.715], [-10.765, -0.887, 5.357], [-7.693, -0.884, 5.359], [-9.224, 1.776, 5.356], [-4.614, -0.876, 5.341], [-6.158, 1.78, 5.34], [-1.543, 4.436, 5.351], [-3.076, 1.773, 5.343], [-4.614, -0.868, 7.216], [-6.161, 1.784, 7.218], [-3.08, 1.768, 7.226], [-1.544, 4.43, 7.248], [-7.697, -0.877, 7.263], [-9.222, 1.778, 7.263], [-10.768, -0.886, 7.264], [-4.622, 2.688, 7.82], [-0.009, 5.317, 7.863], [-1.56, 2.653, 7.867], [-7.675, 2.677, 7.879], [-6.138, 0.011, 7.884], [-9.232, 0.009, 7.906], [-3.085, -0.008, 7.897], [-4.639, 2.649, 9.638], [-6.199, 0.054, 9.739], [-10.764, 2.65, 9.756], [-3.006, 0.013, 9.786], [-1.579, 2.661, 9.805], [-7.673, 2.72, 9.82], [-9.268, 0.036, 9.855], [-3.204, 1.779, 10.256], [-6.085, 1.785, 10.294], [-0.05, 1.735, 10.369], [-7.654, -0.806, 10.398], [-1.538, 4.436, 10.418], [-9.219, 1.874, 10.409], [-4.626, -0.928, 10.953], [-9.428, 0.125, 12.354], [-7.438, 2.756, 12.499], [-1.799, 1.628, 12.507], [-4.736, 1.792, 12.82], [-10.084, -2.343, 13.167], [-1.482, 4.272, 13.064], [-6.86, 0.125, 13.14], [-5.423, 3.819, 14.308], [-3.4, 0.189, 14.335], [-0.217, 2.589, 14.634], [-8.724, 1.454, 14.683], [-2.963, 2.884, 15.472], [-8.347, -1.215, 15.448], [-0.862, 0.153, 15.907], [-6.183, 1.455, 15.887], [-0.439, 2.83, 17.08], [-5.828, -1.211, 16.834], [-9.102, 1.824, 17.094], [-3.646, 0.46, 16.874], [-4.45, 2.516, 18.092], [-9.852, -1.443, 18.438], [-2.283, 4.192, 18.132], [-7.618, 0.089, 18.066], [-1.933, 1.544, 19.216], [-7.204, 2.738, 19.045], [-10.499, 1.359, 19.713], [-5.088, 0.013, 19.542]]}}, {"contact_face": "(011)", "contact_strains_percent": [3.8, 0.3], "area_angstrom2": 65.5, "formula": "C72Ga41Sc22Si72", "electron_barrier_eV": 1.36, "hole_barrier_eV": 1.78, "interface_energy_J_per_m2": 1.6, "rough_electron_barrier_at_the_opposite_face_eV": 1.23, "k_mesh": [4, 4, 1], "largest_force_eV_per_angstrom": 0.076, "relaxation_settled": true, "thickest_mixed_layer_angstrom": 0.0, "contact_atoms": 63, "contact_atoms_over_3.6_angstrom_from_the_semiconductors": 45, "structure_from_the_learned_potential": {"lattice_angstrom": [[-1.538, 7.991, 0.0], [-7.689, -2.664, 0.0], [-3.28, -4.004, 40.47]], "species": ["Sc", "Ga", "Ga", "Sc", "Sc", "Ga", "Ga", "Ga", "Ga", "Ga", "Ga", "Ga", "Ga", "Ga", "Sc", "Sc", "Sc", "Sc", "C", "C", "C", "C", "C", "C", "C", "C", "Si", "Si", "Si", "Si", "Si", "Si", "Si", "Si", "C", "C", "C", "C", "C", "C", "C", "C", "Si", "Si", "Si", "Si", "Si", "Si", "Si", "Si", "C", "C", "C", "C", "C", "C", "C", "C", "Si", "Si", "Si", "Si", "Si", "Si", "Si", "Si", "C", "C", "C", "C", "C", "C", "C", "C", "Si", "Si", "Si", "Si", "Si", "Si", "Si", "Si", "C", "C", "C", "C", "C", "C", "C", "C", "Si", "Si", "Si", "Si", "Si", "Si", "Si", "Si", "C", "C", "C", "C", "C", "C", "C", "C", "Si", "Si", "Si", "Si", "Si", "Si", "Si", "Si", "C", "C", "C", "C", "C", "C", "C", "C", "Si", "Si", "Si", "Si", "Si", "Si", "Si", "Si", "C", "C", "C", "C", "C", "C", "C", "C", "Si", "Si", "Si", "Si", "Si", "Si", "Si", "Si", "C", "C", "C", "C", "C", "C", "C", "C", "Si", "Si", "Si", "Si", "Si", "Si", "Si", "Si", "Ga", "Ga", "Sc", "Ga", "Ga", "Ga", "Ga", "Sc", "Sc", "Ga", "Ga", "Sc", "Ga", "Sc", "Sc", "Ga", "Ga", "Ga", "Ga", "Ga", "Ga", "Ga", "Ga", "Ga", "Sc", "Sc", "Sc", "Sc", "Sc", "Sc", "Ga", "Ga", "Ga", "Ga", "Ga", "Ga", "Ga", "Ga", "Ga", "Ga", "Ga", "Ga", "Sc", "Sc", "Sc"], "cartesian_positions_angstrom": [[-7.426, -1.04, -15.524], [-8.473, 1.883, -15.385], [-2.798, 1.054, -15.391], [-5.483, 2.516, -15.276], [-3.393, 6.142, -15.275], [-6.266, 5.382, -15.177], [-8.392, 4.273, -14.448], [-4.822, -0.212, -14.444], [-2.959, 3.472, -14.378], [-7.149, 0.78, -13.49], [-1.175, 0.467, -13.496], [-6.931, 3.045, -12.468], [-3.026, -0.85, -12.464], [-1.599, 2.69, -12.355], [-4.509, 4.378, -12.26], [-6.043, -1.842, -12.109], [-4.737, 1.187, -11.993], [-1.858, 6.174, -11.987], [-6.102, -0.024, -10.468], [-9.187, 5.29, -10.465], [-7.736, 2.682, -10.439], [-3.119, 0.025, -10.438], [-6.139, 5.317, -10.415], [-4.625, 2.712, -10.391], [-3.126, 5.307, -10.39], [-1.528, 2.654, -10.367], [-7.671, -0.902, -9.838], [-6.209, 1.779, -9.788], [-3.111, 7.145, -9.785], [-3.067, 1.804, -9.777], [-1.561, 4.413, -9.776], [-7.667, 4.425, -9.75], [-4.594, -0.905, -9.75], [-4.641, 4.452, -9.67], [-7.679, -0.897, -7.914], [-6.161, 1.77, -7.893], [-3.078, 7.11, -7.891], [-3.08, 1.771, -7.884], [-1.538, 4.441, -7.883], [-7.687, 4.435, -7.862], [-4.611, -0.892, -7.862], [-4.621, 4.441, -7.818], [-7.691, 0.874, -7.257], [-1.53, 0.893, -7.257], [-1.54, 6.216, -7.249], [-4.618, 0.886, -7.25], [-6.153, -1.778, -7.244], [-3.07, 3.546, -7.234], [-4.612, 6.226, -7.224], [-6.163, 3.54, -7.225], [-1.536, 0.889, -5.359], [-3.074, 3.549, -5.347], [-6.152, -1.776, -5.35], [-7.69, 0.884, -5.359], [-1.541, 6.214, -5.354], [-4.612, 6.219, -5.34], [-4.615, 0.89, -5.355], [-6.155, 3.546, -5.34], [-7.69, -0.888, -4.725], [-1.536, 4.438, -4.726], [-4.616, -0.886, -4.724], [-6.153, 1.771, -4.722], [-7.693, 4.438, -4.724], [-3.074, 7.106, -4.722], [-3.074, 1.774, -4.726], [-4.614, 4.438, -4.722], [-7.69, -0.888, -2.836], [-1.538, 4.44, -2.836], [-4.614, -0.888, -2.836], [-6.152, 1.776, -2.836], [-7.69, 4.44, -2.836], [-3.076, 7.103, -2.836], [-3.076, 1.776, -2.836], [-4.614, 4.44, -2.836], [-6.152, 0.0, -2.205], [-7.69, 2.664, -2.205], [-3.076, 0.0, -2.205], [-4.614, 2.664, -2.205], [-6.152, 5.327, -2.205], [0.0, 0.0, -2.205], [-1.538, 2.664, -2.205], [-3.076, 5.327, -2.205], [-6.152, 0.0, -0.312], [-7.69, 2.664, -0.312], [-3.076, 0.0, -0.312], [-4.614, 2.664, -0.312], [-6.152, 5.327, -0.312], [0.0, 0.0, -0.312], [-1.538, 2.664, -0.312], [-3.076, 5.327, -0.312], [-7.69, -0.888, 0.312], [-1.538, 4.44, 0.312], [-4.614, -0.888, 0.312], [-6.152, 1.776, 0.312], [-7.69, 4.44, 0.312], [-3.076, 7.103, 0.312], [-3.076, 1.776, 0.312], [-4.614, 4.44, 0.312], [-7.69, -0.888, 2.199], [-1.538, 4.44, 2.199], [-4.614, -0.888, 2.199], [-6.152, 1.776, 2.199], [-7.69, 4.44, 2.199], [-3.076, 7.103, 2.199], [-3.076, 1.776, 2.199], [-4.614, 4.44, 2.199], [-1.538, 0.888, 2.83], [-3.076, 3.552, 2.83], [-6.152, -1.776, 2.83], [-7.69, 0.888, 2.83], [-1.538, 6.215, 2.83], [-4.614, 6.215, 2.83], [-4.614, 0.888, 2.83], [-6.152, 3.552, 2.83], [-1.537, 0.886, 4.722], [-3.07, 3.557, 4.731], [-6.152, -1.781, 4.731], [-7.692, 0.888, 4.732], [-1.534, 6.214, 4.735], [-4.61, 6.218, 4.722], [-4.617, 0.892, 4.727], [-6.151, 3.556, 4.732], [-7.693, -0.892, 5.344], [-1.533, 4.442, 5.364], [-4.612, -0.888, 5.338], [-6.157, 1.78, 5.348], [-7.688, 4.436, 5.364], [-3.072, 7.102, 5.347], [-3.073, 1.776, 5.339], [-4.61, 4.447, 5.344], [-4.611, -0.89, 7.224], [-3.07, 1.779, 7.224], [-4.61, 4.454, 7.234], [-7.698, -0.893, 7.234], [-3.071, 7.103, 7.241], [-6.158, 1.782, 7.246], [-7.69, 4.438, 7.28], [-1.534, 4.445, 7.28], [-4.603, 2.675, 7.832], [-6.153, -0.011, 7.834], [-3.074, 0.002, 7.849], [-6.144, 5.337, 7.873], [-1.539, 2.656, 7.875], [-1.548, 7.996, 7.882], [-3.082, 5.338, 7.882], [-7.683, 2.663, 7.911], [-4.593, 2.679, 9.703], [-6.152, -0.023, 9.706], [-3.076, 0.002, 9.728], [-6.145, 5.337, 9.784], [-0.024, 0.015, 9.8], [-3.099, 5.343, 9.803], [-1.541, 2.657, 9.787], [-7.677, 2.658, 9.902], [-6.068, 1.729, 10.344], [-3.1, 1.755, 10.402], [-4.605, -0.855, 10.406], [-7.69, 4.486, 10.407], [-4.636, 4.414, 10.417], [-7.676, -0.854, 10.421], [-1.577, 4.42, 10.412], [-3.113, 7.127, 10.444], [-4.794, 1.016, 12.407], [-7.992, 5.094, 12.794], [-7.37, 2.495, 12.794], [-2.237, 4.385, 12.801], [-4.622, 3.572, 12.911], [-6.919, -0.418, 12.919], [-2.674, 6.879, 13.0], [-2.141, 1.646, 13.175], [-5.576, 6.38, 13.184], [-8.166, 0.555, 15.023], [-6.087, 4.138, 15.021], [-5.177, 1.214, 15.117], [-2.406, -0.38, 15.214], [-7.234, -2.283, 15.231], [-3.174, 4.757, 15.23], [-6.011, 6.451, 16.065], [-2.436, 1.989, 16.062], [-7.973, 2.838, 16.065], [-6.492, -0.367, 17.232], [-4.464, 3.157, 17.226], [-2.359, 6.697, 17.209], [-4.456, 5.544, 18.061], [-0.868, 1.103, 18.057], [-6.504, 1.987, 18.093], [-3.858, 0.462, 18.198], [-1.778, 3.994, 18.148], [-7.421, 4.886, 18.163], [-6.899, -0.142, 20.096], [-4.85, 3.39, 20.09], [-2.793, 6.961, 20.074], [-7.817, 2.76, 20.194], [-5.773, 6.303, 20.183], [-2.178, 1.852, 20.183], [-4.26, 0.696, 21.057], [-2.169, 4.221, 21.036], [-7.856, 5.143, 21.038], [-6.296, 1.855, 22.234], [-4.196, 5.398, 22.14], [-0.644, 0.99, 22.225], [-2.697, -0.21, 23.019], [-8.35, 0.688, 23.124], [-6.28, 4.24, 23.012], [-3.609, 2.712, 23.169], [-1.575, 6.227, 23.166], [-5.699, -0.842, 23.168]]}, "structure_relaxed_in_r2scan": {"lattice_angstrom": [[-1.538, 7.991, 0.0], [-7.689, -2.664, 0.0], [-3.335, -3.982, 40.557]], "species": ["Sc", "Ga", "Ga", "Sc", "Sc", "Ga", "Ga", "Ga", "Ga", "Ga", "Ga", "Ga", "Ga", "Ga", "Sc", "Sc", "Sc", "Sc", "C", "C", "C", "C", "C", "C", "C", "C", "Si", "Si", "Si", "Si", "Si", "Si", "Si", "Si", "C", "C", "C", "C", "C", "C", "C", "C", "Si", "Si", "Si", "Si", "Si", "Si", "Si", "Si", "C", "C", "C", "C", "C", "C", "C", "C", "Si", "Si", "Si", "Si", "Si", "Si", "Si", "Si", "C", "C", "C", "C", "C", "C", "C", "C", "Si", "Si", "Si", "Si", "Si", "Si", "Si", "Si", "C", "C", "C", "C", "C", "C", "C", "C", "Si", "Si", "Si", "Si", "Si", "Si", "Si", "Si", "C", "C", "C", "C", "C", "C", "C", "C", "Si", "Si", "Si", "Si", "Si", "Si", "Si", "Si", "C", "C", "C", "C", "C", "C", "C", "C", "Si", "Si", "Si", "Si", "Si", "Si", "Si", "Si", "C", "C", "C", "C", "C", "C", "C", "C", "Si", "Si", "Si", "Si", "Si", "Si", "Si", "Si", "C", "C", "C", "C", "C", "C", "C", "C", "Si", "Si", "Si", "Si", "Si", "Si", "Si", "Si", "Ga", "Ga", "Sc", "Ga", "Ga", "Ga", "Ga", "Sc", "Sc", "Ga", "Ga", "Sc", "Ga", "Sc", "Sc", "Ga", "Ga", "Ga", "Ga", "Ga", "Ga", "Ga", "Ga", "Ga", "Sc", "Sc", "Sc", "Sc", "Sc", "Sc", "Ga", "Ga", "Ga", "Ga", "Ga", "Ga", "Ga", "Ga", "Ga", "Ga", "Ga", "Ga", "Sc", "Sc", "Sc"], "cartesian_positions_angstrom": [[-7.375, -1.071, -15.626], [-8.451, 1.845, -15.433], [-2.762, 1.065, -15.436], [-5.476, 2.529, -15.356], [-3.392, 6.134, -15.348], [-6.289, 5.408, -15.223], [-8.358, 4.247, -14.418], [-4.791, -0.212, -14.418], [-2.953, 3.475, -14.386], [-7.147, 0.684, -13.542], [-1.097, 0.518, -13.548], [-6.969, 2.96, -12.53], [-2.976, -0.779, -12.529], [-1.642, 2.721, -12.334], [-4.577, 4.414, -12.304], [-6.091, -1.808, -12.089], [-4.757, 1.19, -11.98], [-1.87, 6.187, -11.977], [-6.105, -0.019, -10.452], [-9.189, 5.295, -10.453], [-7.732, 2.682, -10.431], [-3.114, 0.024, -10.433], [-6.145, 5.322, -10.429], [-4.618, 2.714, -10.383], [-3.122, 5.304, -10.383], [-1.531, 2.658, -10.347], [-7.68, -0.895, -9.818], [-6.208, 1.79, -9.782], [-3.118, 7.143, -9.782], [-3.069, 1.808, -9.766], [-1.563, 4.415, -9.765], [-7.667, 4.426, -9.758], [-4.592, -0.902, -9.757], [-4.638, 4.452, -9.683], [-7.679, -0.895, -7.902], [-6.162, 1.773, -7.888], [-3.08, 7.112, -7.888], [-3.081, 1.773, -7.872], [-1.54, 4.444, -7.872], [-7.686, 4.437, -7.865], [-4.611, -0.891, -7.865], [-4.624, 4.445, -7.827], [-7.694, 0.879, -7.253], [-1.533, 0.894, -7.253], [-1.54, 6.218, -7.249], [-4.618, 0.887, -7.249], [-6.152, -1.777, -7.244], [-3.076, 3.55, -7.234], [-4.615, 6.225, -7.227], [-6.161, 3.545, -7.227], [-1.536, 0.889, -5.355], [-3.075, 3.55, -5.344], [-6.152, -1.776, -5.349], [-7.691, 0.885, -5.355], [-1.542, 6.217, -5.352], [-4.612, 6.22, -5.341], [-4.617, 0.889, -5.352], [-6.155, 3.547, -5.34], [-7.69, -0.888, -4.724], [-1.538, 4.44, -4.725], [-4.616, -0.886, -4.723], [-6.154, 1.772, -4.722], [-7.693, 4.44, -4.723], [-3.074, 7.106, -4.722], [-3.076, 1.774, -4.725], [-4.614, 4.439, -4.722], [-7.69, -0.888, -2.836], [-1.538, 4.44, -2.836], [-4.614, -0.888, -2.836], [-6.152, 1.776, -2.836], [-7.69, 4.44, -2.836], [-3.076, 7.103, -2.836], [-3.076, 1.776, -2.836], [-4.614, 4.44, -2.836], [-6.152, 0.0, -2.205], [-7.69, 2.664, -2.205], [-3.076, 0.0, -2.205], [-4.614, 2.664, -2.205], [-6.152, 5.327, -2.205], [0.0, 0.0, -2.205], [-1.538, 2.664, -2.205], [-3.076, 5.327, -2.205], [-6.152, 0.0, -0.312], [-7.69, 2.664, -0.312], [-3.076, 0.0, -0.312], [-4.614, 2.664, -0.312], [-6.152, 5.327, -0.312], [0.0, 0.0, -0.312], [-1.538, 2.664, -0.312], [-3.076, 5.327, -0.312], [-7.69, -0.888, 0.312], [-1.538, 4.44, 0.312], [-4.614, -0.888, 0.312], [-6.152, 1.776, 0.312], [-7.69, 4.44, 0.312], [-3.076, 7.103, 0.312], [-3.076, 1.776, 0.312], [-4.614, 4.44, 0.312], [-7.69, -0.888, 2.199], [-1.538, 4.44, 2.199], [-4.614, -0.888, 2.199], [-6.152, 1.776, 2.199], [-7.69, 4.44, 2.199], [-3.076, 7.103, 2.199], [-3.076, 1.776, 2.199], [-4.614, 4.44, 2.199], [-1.538, 0.888, 2.83], [-3.076, 3.552, 2.83], [-6.152, -1.776, 2.83], [-7.69, 0.888, 2.83], [-1.538, 6.215, 2.83], [-4.614, 6.215, 2.83], [-4.614, 0.888, 2.83], [-6.152, 3.552, 2.83], [-1.536, 0.884, 4.719], [-3.071, 3.554, 4.725], [-6.15, -1.78, 4.725], [-7.689, 0.887, 4.727], [-1.533, 6.213, 4.726], [-4.609, 6.216, 4.719], [-4.614, 0.889, 4.724], [-6.15, 3.553, 4.727], [-7.69, -0.893, 5.344], [-1.533, 4.441, 5.357], [-4.61, -0.891, 5.341], [-6.153, 1.778, 5.35], [-7.688, 4.436, 5.357], [-3.07, 7.101, 5.346], [-3.07, 1.775, 5.341], [-4.609, 4.443, 5.343], [-4.604, -0.894, 7.222], [-3.064, 1.773, 7.222], [-4.606, 4.444, 7.227], [-7.688, -0.894, 7.228], [-3.066, 7.099, 7.235], [-6.149, 1.775, 7.243], [-7.688, 4.433, 7.262], [-1.53, 4.443, 7.263], [-4.595, 2.667, 7.845], [-6.144, -0.016, 7.846], [-3.066, -0.004, 7.856], [-6.141, 5.328, 7.866], [-1.532, 2.656, 7.867], [-1.542, 7.995, 7.88], [-3.08, 5.331, 7.88], [-7.678, 2.658, 7.896], [-4.582, 2.666, 9.713], [-6.135, -0.025, 9.715], [-3.064, -0.005, 9.727], [-6.143, 5.322, 9.764], [-0.013, 0.014, 9.797], [-3.092, 5.335, 9.798], [-1.528, 2.662, 9.766], [-7.675, 2.657, 9.879], [-6.066, 1.729, 10.361], [-3.078, 1.746, 10.428], [-4.587, -0.871, 10.43], [-7.683, 4.483, 10.402], [-4.636, 4.406, 10.418], [-7.668, -0.849, 10.418], [-1.57, 4.415, 10.403], [-3.103, 7.121, 10.443], [-4.854, 1.038, 12.476], [-8.016, 5.111, 12.762], [-7.39, 2.5, 12.831], [-2.276, 4.399, 12.766], [-4.639, 3.6, 12.92], [-6.964, -0.433, 12.922], [-2.689, 6.886, 12.985], [-2.168, 1.678, 13.144], [-5.612, 6.384, 13.151], [-8.169, 0.558, 15.011], [-6.087, 4.142, 15.018], [-5.193, 1.234, 15.145], [-2.391, -0.388, 15.197], [-7.236, -2.293, 15.225], [-3.162, 4.762, 15.23], [-6.014, 6.463, 16.026], [-2.435, 1.985, 16.042], [-7.964, 2.835, 16.06], [-6.507, -0.372, 17.225], [-4.451, 3.174, 17.25], [-2.354, 6.69, 17.246], [-4.484, 5.569, 18.057], [-0.881, 1.105, 18.056], [-6.492, 1.983, 18.089], [-3.864, 0.465, 18.22], [-1.776, 3.992, 18.187], [-7.424, 4.888, 18.184], [-6.899, -0.15, 20.08], [-4.868, 3.388, 20.094], [-2.794, 6.97, 20.071], [-7.821, 2.758, 20.212], [-5.816, 6.322, 20.191], [-2.209, 1.872, 20.2], [-4.275, 0.705, 21.082], [-2.178, 4.232, 21.07], [-7.881, 5.14, 21.047], [-6.331, 1.853, 22.261], [-4.214, 5.401, 22.129], [-0.672, 1.017, 22.248], [-2.706, -0.209, 23.05], [-8.376, 0.701, 23.187], [-6.288, 4.228, 23.052], [-3.649, 2.723, 23.24], [-1.618, 6.256, 23.238], [-5.728, -0.832, 23.204]]}}, {"contact_face": "(001)", "contact_strains_percent": [6.8, -0.5], "area_angstrom2": 57.4, "formula": "C64Ga24Sc17Si63", "electron_barrier_eV": 1.21, "hole_barrier_eV": 1.93, "interface_energy_J_per_m2": 1.47, "rough_electron_barrier_at_the_opposite_face_eV": 1.02, "k_mesh": [4, 4, 1], "largest_force_eV_per_angstrom": 0.105, "relaxation_settled": true, "thickest_mixed_layer_angstrom": 0.0, "contact_atoms": 41, "contact_atoms_over_3.6_angstrom_from_the_semiconductors": 25, "structure_from_the_learned_potential": {"lattice_angstrom": [[-1.538, 7.991, 0.0], [-6.152, -5.327, 0.0], [1.394, 5.554, 36.127]], "species": ["Ga", "Ga", "Ga", "Ga", "Ga", "Ga", "Ga", "Ga", "Sc", "Sc", "Sc", "Sc", "Sc", "C", "C", "C", "C", "C", "C", "C", "Si", "Si", "Si", "Si", "Si", "Si", "Si", "C", "C", "C", "C", "C", "C", "C", "Si", "Si", "Si", "Si", "Si", "Si", "Si", "C", "C", "C", "C", "C", "C", "C", "Si", "Si", "Si", "Si", "Si", "Si", "Si", "C", "C", "C", "C", "C", "C", "C", "Si", "Si", "Si", "Si", "Si", "Si", "Si", "C", "C", "C", "C", "C", "C", "C", "Si", "Si", "Si", "Si", "Si", "Si", "Si", "C", "C", "C", "C", "C", "C", "C", "Si", "Si", "Si", "Si", "Si", "Si", "Si", "C", "C", "C", "C", "C", "C", "C", "Si", "Si", "Si", "Si", "Si", "Si", "Si", "C", "C", "C", "C", "C", "C", "C", "Si", "Si", "Si", "Si", "Si", "Si", "Si", "C", "C", "C", "C", "C", "C", "C", "Si", "Si", "Si", "Si", "Si", "Si", "Si", "C", "Sc", "Sc", "Sc", "Sc", "Ga", "Ga", "Ga", "Ga", "Ga", "Ga", "Ga", "Ga", "Sc", "Sc", "Sc", "Sc", "Ga", "Ga", "Ga", "Ga", "Ga", "Ga", "Ga", "Ga", "Sc", "Sc", "Sc", "Sc"], "cartesian_positions_angstrom": [[-1.127, 2.663, -15.012], [-7.196, 3.1, -14.991], [-4.193, 5.297, -14.909], [-4.275, -0.474, -14.819], [-2.815, 1.323, -13.886], [-1.372, -0.828, -13.946], [-5.369, 3.563, -13.421], [-6.228, -1.066, -13.341], [-2.832, 3.524, -12.244], [-0.292, 1.55, -12.272], [-3.365, -1.878, -12.082], [-1.493, 6.312, -11.871], [-4.608, 0.931, -11.941], [-3.08, 5.317, -10.535], [-3.168, -0.059, -10.44], [-1.505, 2.637, -10.44], [-4.523, 2.628, -10.419], [-0.017, 0.038, -10.407], [-6.164, 0.095, -10.373], [-4.637, -2.692, -10.397], [-1.499, 4.414, -9.795], [-4.619, 4.389, -9.813], [-1.596, -0.856, -9.802], [-6.136, -3.537, -9.692], [-3.018, 1.73, -9.768], [-6.125, 1.868, -9.725], [-4.694, -0.915, -9.736], [-1.544, 4.441, -7.899], [-1.547, -0.898, -7.904], [-4.603, 4.436, -7.903], [-6.155, -3.552, -7.83], [-3.064, 1.755, -7.872], [-6.145, 1.798, -7.852], [-4.631, -0.892, -7.854], [-1.541, 6.217, -7.259], [-3.08, -1.785, -7.254], [-3.074, 3.543, -7.257], [-1.539, 0.873, -7.23], [-6.163, -1.772, -7.222], [-6.139, 3.564, -7.223], [-4.61, 0.887, -7.236], [-1.538, 0.88, -5.344], [-3.073, 3.55, -5.36], [-6.157, -1.773, -5.341], [-1.54, 6.216, -5.363], [-3.076, -1.778, -5.359], [-4.613, 0.888, -5.348], [-6.146, 3.558, -5.341], [-6.153, -3.552, -4.72], [-1.541, 4.442, -4.723], [-4.613, -0.888, -4.723], [-6.152, 1.775, -4.725], [-1.539, -0.893, -4.723], [-3.075, 1.775, -4.723], [-4.608, 4.44, -4.722], [-6.152, -3.552, -2.836], [-1.538, 4.44, -2.836], [-4.614, -0.888, -2.836], [-6.152, 1.776, -2.836], [-1.538, -0.888, -2.836], [-3.076, 1.776, -2.836], [-4.614, 4.44, -2.836], [-4.614, -2.664, -2.205], [-6.152, 0.0, -2.205], [-3.076, 0.0, -2.205], [-4.614, 2.664, -2.205], [0.0, 0.0, -2.205], [-1.538, 2.664, -2.205], [-3.076, 5.327, -2.205], [-4.614, -2.664, -0.312], [-6.152, 0.0, -0.312], [-3.076, 0.0, -0.312], [-4.614, 2.664, -0.312], [0.0, 0.0, -0.312], [-1.538, 2.664, -0.312], [-3.076, 5.327, -0.312], [-6.152, -3.552, 0.312], [-1.538, 4.44, 0.312], [-4.614, -0.888, 0.312], [-6.152, 1.776, 0.312], [-1.538, -0.888, 0.312], [-3.076, 1.776, 0.312], [-4.614, 4.44, 0.312], [-6.152, -3.552, 2.199], [-1.538, 4.44, 2.199], [-4.614, -0.888, 2.199], [-6.152, 1.776, 2.199], [-1.538, -0.888, 2.199], [-3.076, 1.776, 2.199], [-4.614, 4.44, 2.199], [-1.538, 0.888, 2.83], [-3.076, 3.552, 2.83], [-6.152, -1.776, 2.83], [-1.538, 6.215, 2.83], [-3.076, -1.776, 2.83], [-4.614, 0.888, 2.83], [-6.152, 3.552, 2.83], [-1.538, 0.892, 4.724], [-3.076, 3.556, 4.732], [-6.152, -1.777, 4.725], [-1.533, 6.22, 4.73], [-3.08, -1.775, 4.734], [-4.615, 0.887, 4.732], [-6.15, 3.547, 4.73], [-6.146, -3.554, 5.34], [-1.532, 4.445, 5.344], [-4.622, -0.889, 5.354], [-6.147, 1.775, 5.365], [-1.536, -0.883, 5.336], [-3.079, 1.778, 5.344], [-4.618, 4.437, 5.352], [-1.534, -0.88, 7.22], [-3.076, 1.774, 7.235], [-6.14, -3.553, 7.23], [-1.532, 4.447, 7.238], [-4.62, 4.438, 7.254], [-4.633, -0.889, 7.258], [-6.14, 1.78, 7.285], [-1.527, 2.66, 7.827], [-3.077, 5.337, 7.835], [-3.081, -0.012, 7.841], [-0.005, 0.009, 7.869], [-4.62, -2.661, 7.884], [-4.589, 2.668, 7.903], [-6.163, 0.005, 7.914], [-1.513, 2.646, 9.69], [-3.084, 5.332, 9.705], [-3.089, -0.052, 9.722], [-0.013, 0.023, 9.782], [-4.631, -2.653, 9.818], [-4.551, 2.667, 9.859], [-6.204, 0.01, 9.882], [-2.959, 1.672, 10.366], [-1.647, 4.36, 10.388], [-1.549, -0.925, 10.387], [-4.598, 4.504, 10.402], [-6.152, 1.85, 10.412], [-6.178, -3.534, 10.433], [-4.621, -0.863, 10.448], [-2.007, 4.261, 12.213], [-3.828, 2.918, 12.499], [-6.429, 0.24, 12.522], [-4.603, -2.642, 12.656], [-1.005, 0.493, 12.771], [-3.282, 5.784, 12.82], [-3.771, 0.089, 13.065], [-1.114, 3.164, 13.648], [-6.195, 2.789, 13.797], [-1.602, 6.582, 14.91], [-4.436, 4.143, 14.912], [-2.742, 1.776, 14.912], [-5.602, -0.795, 14.934], [-5.961, -3.692, 15.762], [-2.804, -1.062, 15.574], [-2.043, 4.266, 16.62], [-5.163, 1.616, 16.53], [-1.914, 7.135, 17.35], [-4.928, 4.548, 17.304], [-5.287, -1.302, 17.34], [-2.25, 1.361, 17.317], [-3.432, 5.789, 18.844], [-6.479, 3.214, 18.676], [-0.747, 2.754, 18.75], [-3.793, 0.069, 18.737], [-6.686, 0.328, 19.468], [-3.61, 2.952, 19.447], [-1.266, 0.217, 20.154], [-4.441, -2.289, 20.337]]}, "structure_relaxed_in_r2scan": {"lattice_angstrom": [[-1.538, 7.991, 0.0], [-6.152, -5.327, 0.0], [1.363, 5.637, 36.161]], "species": ["Ga", "Ga", "Ga", "Ga", "Ga", "Ga", "Ga", "Ga", "Sc", "Sc", "Sc", "Sc", "Sc", "C", "C", "C", "C", "C", "C", "C", "Si", "Si", "Si", "Si", "Si", "Si", "Si", "C", "C", "C", "C", "C", "C", "C", "Si", "Si", "Si", "Si", "Si", "Si", "Si", "C", "C", "C", "C", "C", "C", "C", "Si", "Si", "Si", "Si", "Si", "Si", "Si", "C", "C", "C", "C", "C", "C", "C", "Si", "Si", "Si", "Si", "Si", "Si", "Si", "C", "C", "C", "C", "C", "C", "C", "Si", "Si", "Si", "Si", "Si", "Si", "Si", "C", "C", "C", "C", "C", "C", "C", "Si", "Si", "Si", "Si", "Si", "Si", "Si", "C", "C", "C", "C", "C", "C", "C", "Si", "Si", "Si", "Si", "Si", "Si", "Si", "C", "C", "C", "C", "C", "C", "C", "Si", "Si", "Si", "Si", "Si", "Si", "Si", "C", "C", "C", "C", "C", "C", "C", "Si", "Si", "Si", "Si", "Si", "Si", "Si", "C", "Sc", "Sc", "Sc", "Sc", "Ga", "Ga", "Ga", "Ga", "Ga", "Ga", "Ga", "Ga", "Sc", "Sc", "Sc", "Sc", "Ga", "Ga", "Ga", "Ga", "Ga", "Ga", "Ga", "Ga", "Sc", "Sc", "Sc", "Sc"], "cartesian_positions_angstrom": [[-1.214, 2.646, -15.015], [-7.148, 3.041, -15.008], [-4.036, 5.224, -14.925], [-4.255, -0.508, -14.806], [-2.732, 1.171, -13.826], [-1.279, -0.898, -13.956], [-5.352, 3.62, -13.481], [-6.2, -1.091, -13.37], [-2.782, 3.536, -12.424], [-0.209, 1.574, -12.302], [-3.363, -1.865, -12.116], [-1.504, 6.293, -11.816], [-4.622, 0.974, -11.943], [-3.082, 5.325, -10.529], [-3.166, -0.041, -10.438], [-1.513, 2.645, -10.442], [-4.549, 2.638, -10.407], [-0.01, 0.037, -10.406], [-6.163, 0.089, -10.373], [-4.637, -2.68, -10.402], [-1.518, 4.403, -9.797], [-4.623, 4.4, -9.816], [-1.599, -0.843, -9.8], [-6.145, -3.525, -9.705], [-3.027, 1.756, -9.777], [-6.127, 1.861, -9.71], [-4.679, -0.908, -9.738], [-1.546, 4.446, -7.898], [-1.552, -0.891, -7.903], [-4.608, 4.441, -7.9], [-6.158, -3.547, -7.839], [-3.068, 1.762, -7.874], [-6.151, 1.8, -7.842], [-4.636, -0.888, -7.854], [-1.548, 6.22, -7.257], [-3.085, -1.78, -7.254], [-3.08, 3.548, -7.257], [-1.544, 0.881, -7.234], [-6.167, -1.768, -7.226], [-6.145, 3.571, -7.226], [-4.612, 0.891, -7.236], [-1.54, 0.882, -5.345], [-3.077, 3.552, -5.357], [-6.161, -1.771, -5.34], [-1.543, 6.218, -5.358], [-3.078, -1.776, -5.356], [-4.616, 0.89, -5.345], [-6.15, 3.56, -5.34], [-6.155, -3.55, -4.72], [-1.544, 4.443, -4.723], [-4.616, -0.887, -4.723], [-6.154, 1.778, -4.725], [-1.542, -0.89, -4.723], [-3.077, 1.776, -4.723], [-4.612, 4.442, -4.722], [-6.152, -3.552, -2.836], [-1.538, 4.44, -2.836], [-4.614, -0.888, -2.836], [-6.152, 1.776, -2.836], [-1.538, -0.888, -2.836], [-3.076, 1.776, -2.836], [-4.614, 4.44, -2.836], [-4.614, -2.664, -2.205], [-6.152, 0.0, -2.205], [-3.076, 0.0, -2.205], [-4.614, 2.664, -2.205], [0.0, 0.0, -2.205], [-1.538, 2.664, -2.205], [-3.076, 5.327, -2.205], [-4.614, -2.664, -0.312], [-6.152, 0.0, -0.312], [-3.076, 0.0, -0.312], [-4.614, 2.664, -0.312], [0.0, 0.0, -0.312], [-1.538, 2.664, -0.312], [-3.076, 5.327, -0.312], [-6.152, -3.552, 0.312], [-1.538, 4.44, 0.312], [-4.614, -0.888, 0.312], [-6.152, 1.776, 0.312], [-1.538, -0.888, 0.312], [-3.076, 1.776, 0.312], [-4.614, 4.44, 0.312], [-6.152, -3.552, 2.199], [-1.538, 4.44, 2.199], [-4.614, -0.888, 2.199], [-6.152, 1.776, 2.199], [-1.538, -0.888, 2.199], [-3.076, 1.776, 2.199], [-4.614, 4.44, 2.199], [-1.538, 0.888, 2.83], [-3.076, 3.552, 2.83], [-6.152, -1.776, 2.83], [-1.538, 6.215, 2.83], [-3.076, -1.776, 2.83], [-4.614, 0.888, 2.83], [-6.152, 3.552, 2.83], [-1.538, 0.889, 4.72], [-3.076, 3.552, 4.727], [-6.153, -1.778, 4.72], [-1.534, 6.217, 4.725], [-3.08, -1.778, 4.73], [-4.616, 0.884, 4.727], [-6.149, 3.546, 4.723], [-6.146, -3.556, 5.338], [-1.534, 4.442, 5.345], [-4.623, -0.891, 5.353], [-6.146, 1.773, 5.361], [-1.537, -0.886, 5.34], [-3.078, 1.774, 5.345], [-4.618, 4.434, 5.352], [-1.536, -0.886, 7.22], [-3.074, 1.768, 7.233], [-6.143, -3.558, 7.221], [-1.535, 4.442, 7.231], [-4.622, 4.434, 7.248], [-4.632, -0.891, 7.251], [-6.14, 1.774, 7.273], [-1.525, 2.656, 7.834], [-3.078, 5.332, 7.84], [-3.081, -0.018, 7.852], [-0.004, 0.004, 7.866], [-4.624, -2.665, 7.876], [-4.588, 2.661, 7.897], [-6.166, -0.002, 7.91], [-1.514, 2.639, 9.69], [-3.09, 5.325, 9.702], [-3.089, -0.06, 9.732], [-0.006, 0.008, 9.765], [-4.638, -2.66, 9.801], [-4.556, 2.657, 9.844], [-6.205, -0.005, 9.864], [-2.954, 1.666, 10.384], [-1.662, 4.348, 10.397], [-1.543, -0.931, 10.411], [-4.612, 4.49, 10.38], [-6.15, 1.832, 10.395], [-6.179, -3.548, 10.453], [-4.627, -0.875, 10.438], [-2.023, 4.27, 12.22], [-3.863, 2.935, 12.457], [-6.433, 0.26, 12.5], [-4.558, -2.613, 12.684], [-1.041, 0.471, 12.802], [-3.222, 5.775, 12.947], [-3.829, 0.182, 13.323], [-1.059, 3.115, 13.545], [-6.238, 2.862, 13.84], [-1.595, 6.611, 14.907], [-4.469, 4.176, 14.93], [-2.69, 1.848, 14.942], [-5.623, -0.847, 14.939], [-5.961, -3.692, 15.858], [-2.775, -1.055, 15.702], [-2.051, 4.272, 16.614], [-5.16, 1.646, 16.451], [-1.864, 7.082, 17.389], [-4.908, 4.543, 17.359], [-5.304, -1.246, 17.37], [-2.267, 1.387, 17.354], [-3.412, 5.801, 18.88], [-6.481, 3.211, 18.687], [-0.747, 2.754, 18.744], [-3.811, 0.111, 18.743], [-6.68, 0.308, 19.543], [-3.594, 2.96, 19.564], [-1.241, 0.238, 20.223], [-4.427, -2.279, 20.337]]}}], "notes_on_the_results": {"notes": ["the search could add or remove atoms at the chemical potentials given, as if from a reservoir, and the interface energy includes what that gained; had the two crystals been their only source, with pure elements left over, the same cells would give 2.02 J/m², or less if those elements reacted in turn"]}, "run_times": ["structure search with the learned potential PET-MAD, 5 runs (116 to 207 atoms): 710 to 1,171 s each on 16 vCPUs (AMD EPYC, Intel Xeon).", "r²SCAN relaxation in our DFT code, 4 runs (119 to 207 atoms): 175 to 232 s each on 16 vCPUs (AMD EPYC, Intel Xeon).", "r²SCAN single point in our DFT code (119 atoms): 185 s on 16 vCPUs (AMD EPYC).", "r²SCAN single point in our DFT code, 3 runs (166 to 207 atoms): 98 to 291 s each on 16 vCPUs (AMD EPYC, Intel Xeon)."]}